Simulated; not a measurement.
{"material": "amorphous SiO₂/largely crystalline HfO₂ with an oxide layer of 50% Tl and 50% Y", "family": "dipole layers between amorphous silica and largely crystalline hafnia", "design": {"dopant": "Y", "codopant": "Tl", "share": 50}, "added_cations_1e14_per_cm2": {"Tl": 3.63, "Y": 3.63}, "method": "Learned potentials made this structure. NEP89 quenched the two films, and PET-MAD relaxed them, and then, with every mass set to 25 u, melted the middle of the stack at 5000 K, held it at 3200 K for 4.5 ps, cooled it to 1400 K in 9 ps and then to 100 K, and relaxed it. r²SCAN at 500 eV (PAW, Γ point, dipole correction) then relaxed it for up to 12 steps, towards 0.12 eV/Å. Atoms tagged 0 stayed where the potentials put them, and those tagged 2 moved as one body. The undoped stacks' and crystalline oxides' values were calculated beforehand in the DFT code, with the same PAW files. A threshold shift is the vacuum step of a blank, which is the same stack with a layer of HfO₂, less this stack's.", "check_against_measurements": "This method missed its check: for six elements, differences between mean shifts were 0.32 V off, where 0.25 was allowed and predicting no change gives 0.44. That supports a large change's direction, and not its size. The other quantities are unchecked. No measured shift was compared for Tl. Measured with Y alone, in other stacks: −0.14 V for 0.1 nm of its oxide, and −0.22 V for 0.7 nm (Zheng et al., IEEE Transactions on Electron Devices, 2022).", "limits": "There is no silicon channel, gate metal or fixed charge, and the layer was put at the interface by hand. The potentials have no explicit long-range electrostatics. PET-MAD's energies favour large dipoles more than r²SCAN's do, so it probably exaggerates differences between layers. The slab's free faces can set its gap. The melt's height is fixed by an assumed volume for each oxide, which the added thickness mostly repeats.", "note": "This is one small glass. Its step scatters from glass to glass by 0.6 to 1.2 V, depending on the layer, so only the mean of many is a prediction. A state's shares are as the DFT code divides it among the atoms, and another division would give other shares.", "zero_of_the_shifts": "The blank only adds HfO₂ to HfO₂, which should shift nothing, yet its vacuum step lies 0.26 ± 0.05 V from that of the stack with no layer, for an unknown cause. So the zero of these shifts is unsure by about that much, and those from the blank were mostly more negative than the measured ones.", "threshold_shift_of_all_cells_V": {"mean": -0.823, "standard_error": 0.08, "cells": 124, "mean_from_the_stack_with_no_layer": -0.56}, "r2SCAN": {"vacuum_step_hafnia_less_silica_eV": -0.6, "slab_gap_eV": 3.925, "highest_filled_state_shares": {"Si": 0.0, "O": 0.62, "Hf": 0.05, "Tl": 0.33, "Y": 0.0}, "lowest_empty_state_shares": {"Si": 0.05, "O": 0.45, "Hf": 0.05, "Tl": 0.37, "Y": 0.09}, "threshold_shift_V": -0.928, "largest_force_left_eV_per_angstrom": 0.109, "dopants": {"Tl": {"effective_coordination_number": 4.51, "oxygen_bond_angstrom": 2.706, "share_of_its_oxygens_on_Si": 0.29, "share_of_its_oxygens_on_Hf": 0.76}, "Y": {"effective_coordination_number": 4.92, "oxygen_bond_angstrom": 2.21, "share_of_its_oxygens_on_Si": 0.72, "share_of_its_oxygens_on_Hf": 0.28}}, "Si_O_Si_bridges": 42, "oxygens_on_one_Si": 12, "O_O_bonds": 0}, "structure_from_the_learned_potentials": {"cell_angstrom": [10.5, 10.5, 29.0], "elements": "Si O O O O O O O O O Si O Si O O Si Si Si O O O O Si O O O O O Si O O Si O O O Si Si O O O O O O O O Si O Si O O Si Si Si O Si Si Si Si O O Si O O Si O O O Si O O Si O O O Hf Hf Hf O O Hf Hf O O O O Hf O O O Hf O O Hf O O O Hf O O Hf Hf Hf O Hf O O O O Hf O Hf O O O Hf Hf O O O O Hf O Hf O Hf O O O O Hf O O O O O O O Hf O O O O Hf Hf O O Tl O Y Tl Y O O Tl O Y Tl O O Y", "tags": "1011111110001011000010010010010011111100010010001011111110001100110001112112111111112222111212121212212112212222211121222121221212221121112112221111111111111111", "positions_angstrom": [[4.729, 4.436, 12.193], [1.604, 3.578, 8.574], [8.666, 1.824, 9.602], [8.439, 3.695, 12.049], [8.35, 5.28, 14.148], [8.176, 9.739, 9.79], [9.694, 1.59, 11.865], [5.335, 4.943, 10.724], [5.653, 9.221, 10.505], [5.848, 6.997, 8.937], [1.526, 3.075, 7.041], [8.261, 9.441, 5.31], [9.088, 2.764, 10.836], [1.726, 1.472, 6.976], [9.73, 6.101, 11.823], [9.392, 7.24, 10.699], [8.939, 3.014, 5.956], [4.393, 4.19, 6.983], [9.164, 0.213, 7.433], [5.529, 4.785, 5.925], [4.429, 1.015, 10.381], [5.599, 0.946, 6.138], [9.341, 0.075, 5.815], [1.534, 2.31, 10.953], [7.541, 5.536, 7.494], [2.897, 3.779, 6.377], [6.728, 2.267, 15.487], [0.413, 10.182, 5.553], [8.28, 0.438, 8.753], [1.803, 7.452, 11.987], [4.138, 5.215, 8.216], [7.196, 8.347, 5.942], [1.792, 4.984, 10.736], [8.123, 7.975, 11.452], [0.535, 0.122, 10.028], [0.68, 1.0, 11.402], [1.246, 9.281, 9.442], [6.275, 1.992, 12.195], [1.435, 9.415, 7.793], [3.192, 10.084, 5.905], [8.231, 4.339, 5.253], [10.088, 3.816, 10.164], [5.116, 2.912, 7.679], [6.744, 0.899, 8.468], [8.603, 6.595, 9.448], [7.1, 5.345, 5.935], [7.702, 2.66, 6.98], [7.386, 6.855, 8.438], [2.842, 9.393, 10.1], [7.171, 6.848, 5.254], [1.191, 3.656, 10.111], [4.765, 5.925, 9.525], [4.754, 1.548, 11.918], [5.21, 10.476, 16.372], [4.402, 10.034, 9.747], [9.308, 4.921, 12.898], [7.24, 9.294, 11.055], [1.708, 10.411, 6.537], [7.702, 8.119, 7.471], [9.097, 1.572, 5.164], [6.624, 0.815, 16.237], [3.543, 5.584, 12.492], [4.488, 10.1, 8.134], [6.295, 1.896, 7.277], [0.198, 8.078, 9.976], [4.229, 0.355, 12.881], [5.653, 8.899, 5.96], [4.717, 10.113, 6.525], [10.487, 3.394, 6.467], [3.993, 3.007, 12.035], [2.558, 6.25, 11.341], [3.576, 6.788, 10.183], [4.742, 6.051, 23.836], [6.501, 4.682, 17.863], [5.26, 6.385, 17.891], [6.181, 9.554, 22.309], [0.12, 2.368, 18.27], [7.579, 10.461, 15.227], [0.431, 9.31, 16.368], [7.907, 0.958, 19.672], [2.562, 7.612, 19.814], [5.727, 6.206, 15.89], [4.212, 1.192, 18.985], [3.9, 6.306, 19.404], [2.3, 6.053, 23.784], [0.93, 2.553, 22.304], [9.993, 9.553, 23.835], [5.066, 0.804, 22.018], [1.276, 7.797, 18.272], [7.412, 4.308, 19.657], [1.14, 9.536, 20.179], [10.315, 7.803, 22.021], [5.213, 10.077, 18.44], [5.067, 7.802, 22.022], [6.887, 0.848, 17.881], [10.316, 4.304, 22.02], [10.412, 9.546, 18.435], [2.3, 2.553, 23.777], [1.41, 0.656, 18.063], [8.847, 4.301, 23.413], [6.184, 2.553, 22.314], [10.444, 6.167, 18.513], [9.993, 6.052, 23.835], [7.733, 7.834, 19.648], [2.718, 8.03, 14.516], [5.066, 4.302, 22.021], [2.342, 0.8, 21.822], [8.87, 9.562, 19.904], [0.932, 6.054, 22.309], [2.3, 9.556, 23.782], [3.594, 4.3, 23.41], [7.551, 2.556, 23.791], [7.594, 4.298, 21.828], [2.635, 4.5, 15.384], [0.76, 4.346, 15.564], [1.729, 7.808, 16.234], [7.594, 0.808, 21.829], [0.415, 6.329, 16.183], [7.593, 7.802, 21.828], [4.741, 9.552, 23.833], [3.594, 0.801, 23.407], [1.211, 2.309, 20.041], [6.181, 6.052, 22.311], [5.507, 4.63, 13.594], [3.595, 7.801, 23.411], [7.551, 9.556, 23.782], [8.81, 5.88, 19.592], [2.344, 4.304, 21.823], [3.548, 9.262, 19.216], [8.846, 7.802, 23.411], [9.995, 2.551, 23.832], [10.315, 0.802, 22.017], [0.347, 2.479, 16.18], [8.892, 2.877, 19.339], [4.742, 2.55, 23.836], [0.337, 4.369, 17.798], [6.378, 9.769, 20.108], [2.486, 0.639, 19.724], [7.551, 6.054, 23.784], [1.078, 6.154, 20.17], [6.403, 6.126, 20.152], [2.344, 7.802, 21.827], [0.931, 9.553, 22.308], [8.847, 0.802, 23.412], [1.172, 0.16, 12.643], [3.504, 6.989, 16.876], [2.052, 0.857, 15.526], [7.316, 10.099, 12.422], [7.818, 1.388, 13.434], [5.749, 9.0, 14.21], [6.812, 4.474, 15.383], [0.132, 4.323, 13.628], [6.505, 2.538, 20.215], [3.473, 3.879, 19.609], [9.182, 7.845, 18.1], [2.714, 9.25, 12.708], [8.762, 8.066, 15.41], [9.387, 0.762, 18.184], [6.269, 8.07, 18.172], [3.917, 6.08, 14.733]]}, "structure_after_r2SCAN": {"cell_angstrom": [10.5, 10.5, 29.0], "elements": "Si O O O O O O O O O Si O Si O O Si Si Si O O O O Si O O O O O Si O O Si O O O Si Si O O O O O O O O Si O Si O O Si Si Si O Si Si Si Si O O Si O O Si O O O Si O O Si O O O Hf Hf Hf O O Hf Hf O O O O Hf O O O Hf O O Hf O O O Hf O O Hf Hf Hf O Hf O O O O Hf O Hf O O O Hf Hf O O O O Hf O Hf O Hf O O O O Hf O O O O O O O Hf O O O O Hf Hf O O Tl O Y Tl Y O O Tl O Y Tl O O Y", "tags": "1011111110001011000010010010010011111100010010001011111110001100110001112112111111112222111212121212212112212222211121222121221212221121112112221111111111111111", "positions_angstrom": [[4.791, 4.507, 12.169], [1.604, 3.578, 8.574], [8.684, 1.846, 9.56], [8.498, 3.779, 11.995], [8.741, 5.29, 14.182], [8.185, 9.735, 9.77], [9.744, 1.672, 11.803], [5.356, 4.965, 10.679], [5.643, 9.29, 10.526], [5.848, 6.997, 8.937], [1.526, 3.075, 7.041], [8.261, 9.441, 5.31], [9.107, 2.822, 10.764], [1.726, 1.472, 6.976], [9.774, 6.201, 11.752], [9.381, 7.332, 10.665], [8.939, 3.014, 5.956], [4.393, 4.19, 6.983], [9.164, 0.213, 7.433], [5.529, 4.785, 5.925], [4.385, 1.091, 10.312], [5.599, 0.946, 6.138], [9.341, 0.075, 5.815], [1.579, 2.416, 10.96], [7.541, 5.536, 7.494], [2.897, 3.779, 6.377], [6.802, 2.539, 15.204], [0.413, 10.182, 5.553], [8.28, 0.438, 8.753], [1.848, 7.527, 11.993], [4.138, 5.215, 8.216], [7.196, 8.347, 5.942], [1.795, 5.09, 10.661], [8.086, 8.008, 11.436], [0.589, 0.219, 9.991], [0.737, 1.093, 11.371], [1.253, 9.344, 9.436], [6.382, 2.103, 11.879], [1.435, 9.415, 7.793], [3.192, 10.084, 5.905], [8.231, 4.339, 5.253], [10.097, 3.88, 10.094], [5.116, 2.912, 7.679], [6.744, 0.899, 8.468], [8.622, 6.641, 9.422], [7.1, 5.345, 5.935], [7.702, 2.66, 6.98], [7.386, 6.855, 8.438], [2.854, 9.439, 10.077], [7.171, 6.848, 5.254], [1.203, 3.735, 10.101], [4.756, 5.946, 9.512], [4.842, 1.64, 11.814], [5.358, 10.788, 16.134], [4.41, 10.09, 9.733], [9.478, 4.961, 12.768], [7.244, 9.359, 11.058], [1.708, 10.411, 6.537], [7.702, 8.119, 7.471], [9.097, 1.572, 5.164], [6.768, 1.13, 16.021], [3.573, 5.621, 12.453], [4.488, 10.1, 8.134], [6.295, 1.896, 7.277], [0.188, 8.175, 9.98], [4.396, 0.449, 12.809], [5.653, 8.899, 5.96], [4.717, 10.113, 6.525], [10.487, 3.394, 6.467], [4.064, 3.068, 12.078], [2.574, 6.312, 11.336], [3.597, 6.843, 10.171], [4.905, 6.51, 23.511], [6.727, 5.029, 17.609], [5.452, 6.747, 17.736], [6.344, 10.013, 21.984], [0.241, 2.793, 17.948], [7.796, 10.761, 15.123], [0.658, 9.717, 16.009], [8.072, 1.4, 19.379], [2.704, 8.033, 19.506], [5.858, 6.481, 15.71], [4.359, 1.618, 18.723], [4.098, 6.76, 19.257], [2.463, 6.512, 23.459], [1.093, 3.012, 21.979], [10.156, 10.012, 23.51], [5.229, 1.263, 21.693], [1.406, 8.251, 17.971], [7.648, 4.727, 19.389], [1.272, 9.991, 19.854], [10.478, 8.262, 21.696], [5.342, 10.483, 18.2], [5.23, 8.261, 21.697], [7.003, 1.271, 17.64], [10.479, 4.763, 21.695], [10.568, 9.994, 18.073], [2.463, 3.012, 23.452], [1.542, 1.094, 17.735], [9.01, 4.76, 23.088], [6.347, 3.012, 21.989], [10.568, 6.623, 18.186], [10.156, 6.511, 23.51], [7.905, 8.289, 19.318], [3.064, 8.262, 14.336], [5.229, 4.761, 21.696], [2.505, 1.26, 21.497], [9.039, 10.0, 19.565], [1.094, 6.513, 21.984], [2.463, 10.016, 23.457], [3.757, 4.76, 23.085], [7.714, 3.015, 23.466], [7.757, 4.757, 21.504], [2.652, 4.706, 15.274], [0.757, 4.689, 15.265], [1.945, 8.199, 15.987], [7.757, 1.267, 21.504], [0.641, 6.751, 15.831], [7.756, 8.262, 21.503], [4.904, 10.011, 23.508], [3.757, 1.26, 23.082], [1.386, 2.784, 19.702], [6.344, 6.511, 21.986], [5.647, 4.799, 13.501], [3.758, 8.26, 23.086], [7.714, 10.015, 23.457], [8.992, 6.368, 19.334], [2.507, 4.763, 21.498], [3.658, 9.686, 18.864], [9.008, 8.261, 23.086], [10.158, 3.01, 23.508], [10.478, 1.261, 21.692], [0.394, 2.841, 15.884], [9.077, 3.277, 19.111], [4.905, 3.009, 23.511], [0.2, 4.803, 17.419], [6.541, 10.181, 19.822], [2.606, 1.082, 19.4], [7.714, 6.513, 23.459], [1.236, 6.574, 19.823], [6.575, 6.561, 19.792], [2.506, 8.261, 21.502], [1.094, 10.012, 21.983], [9.01, 1.261, 23.087], [1.259, 0.235, 12.585], [3.638, 7.26, 16.742], [2.308, 1.41, 15.181], [7.399, 10.219, 12.373], [7.858, 1.584, 13.285], [5.904, 9.088, 14.276], [6.995, 4.736, 15.312], [0.395, 4.377, 13.265], [6.671, 2.993, 19.902], [3.591, 4.323, 19.239], [9.322, 8.282, 17.738], [2.862, 9.38, 12.541], [9.163, 8.512, 14.891], [9.515, 1.206, 17.854], [6.405, 8.483, 17.875], [4.014, 6.216, 14.652]]}, "run_times": ["melt and quench of 2 cells with the learned potential PET-MAD, 64 runs (160 atoms): 2,143 to 5,660 s each on 4 vCPUs (AMD EPYC, Intel Xeon).", "r²SCAN relaxation, 124 runs (160 atoms): 97 to 1,588 s each on 16 vCPUs (AMD EPYC, Intel Xeon).", "HSE06 single point, 4 runs (160 atoms): 531 to 1,010 s each on 16 vCPUs (AMD EPYC, Intel Xeon)."]}